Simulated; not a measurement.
{"formula": "HfW2", "space_group": "Fd-3m", "property": "surface energy and work function", "of": {"face": "(1 0 0)", "terminations": ["Hf, with 2 W at 0.95 Å beneath it as cut", "2 W, with Hf at 0.95 Å beneath it as cut"]}, "method": {"name": "r²SCAN on a slab", "program": "dft", "known_error": "In our r²SCAN tests, work functions were 0.2 eV too low on average and up to 0.7 (37 faces of 16 crystals), and five elements' mean surface energies within 21% of measurement; compounds' are untested."}, "notes": ["The surface stress is rough: in our test on one face of a metal, it went from 0.8 to 1.9 N/m with the mesh and the thickness.", "The cut breaks 34.7 Hf–W (3.15 Å), 13.9 W–W (2.68 Å) and 6.9 Hf–Hf (3.29 Å) bonds per nm², for the two new faces together.", "The slab's two sides differ, so its energy and stress are their means, and any pair of numbers is in the order of the terminations.", "The slab is bare and stoichiometric. A learned potential (PET-OMat) chose its cut and starting positions, from which r²SCAN relaxed it, with its middle held. A reconstruction may have been missed, and no other thickness was tried.", "The values leave out spin–orbit coupling."], "caution": "The crystal's structure or ground state is in some doubt; see the notes after the results.", "structure": {"origin_choice": 2, "cell": {"a": 7.587}, "sites": [["Hf", "8a", 0.125, 0.125, 0.125], ["W", "16d", 0.5, 0.5, 0.5]], "relaxed_in": "r²SCAN", "starting_structure": "a measured one from the Crystallography Open Database", "slab": {"atoms": 24, "thickness_A": 15.2, "surface_cell": {"a": 5.36, "b": 5.36, "gamma": 90.0}}}, "values": {"mean_surface_energy_J_per_m2": 3.48, "work_function_eV": [3.8, 4.05], "mean_tensile_surface_stress_averaged_over_directions_N_per_m": 3.0, "outer_atoms_move_out_from_slab_middle_A": [{"Hf": -0.27}, {"W": -0.16}]}, "ground_state": {"method": "r²SCAN", "program": "dft", "energy_above_hull_meV_per_atom": 0, "magnetic_order": "none"}, "notes_on_the_results": {"notes": ["Another cut of this face gives 3.4 J/m².", "The remaining notes are on the crystal's structure and ground state.", "Only estimates put some other structures of this formula higher, so one may still be lower. They rest partly on a stored DFT result in the DFT code's r²SCAN, and partly on a structure that a learned potential relaxed, and DFT didn't."]}, "run_times": {"this_property": ["The learned potential PET-OMat, first guess at the structure, which DFT may not use (6 atoms): 8 s on 4 vCPUs (Intel Xeon).", "The learned potential PET-OMat, screening and relaxations of candidate slabs, 4 runs (at most 112 atoms): from 34 s (1 face) to 2.8 min (7 faces) on 16 vCPUs, summing to 4.6 min.", "r²SCAN relaxation in a fixed cell, 6 runs (cell with vacuum): from 42 s (24 atoms, 49 k-points, 6 steps) to 3.9 min (60 atoms, 20 k-points, 5 steps) on 16 vCPUs (AMD EPYC), summing to 9.8 min.", "r²SCAN single point, 8 runs: from 45 s (24 atoms, 121 k-points, cell with vacuum) to 4.5 min (60 atoms, 48 k-points, cell with vacuum) on 16 vCPUs (AMD EPYC), summing to 13 min.", "r²SCAN single point, 4 runs: from 43 s (6 atoms, 1,815 k-points) to 2.2 min (6 atoms, 2,178 k-points) on 4 vCPUs, summing to 7.2 min.", "Together these used 7.7 vCPU-hours.", "These runs were for 6 cuts of its faces together."]}}